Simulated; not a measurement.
{"material": "amorphous La₂O₃", "defect": "Ca in place of La", "method": "These results are calculated by density functional theory, in the hybrid HSE06 unless a key names another functional. The film is modelled by 6 periodic cells, with no surface, which were chosen from 9 for a low energy and a wide gap. First the learned potential PET-MAD-S 1.6 quenched them from the melt at about 400 K/ps, with springs to keep hot anions from pairing. r²SCAN then aged each by keeping whichever of over 100 local disturbances lowered it, and r²SCAN+rVV10 relaxed it to zero stress. Plain r²SCAN then relaxed its atoms once more. Each site is a random La atom of a cell. The film only relaxes about the defect, and isn't melted or annealed with it, so an impurity that was there during growth may be bonded otherwise. Our plane-wave PAW DFT code relaxed each charge at fixed volume and spin, first in r²SCAN (500 eV) from distorted starts and from the neighbouring charges' structures, and then in HSE06 (450 eV) from the best of those, at Γ. Spin–orbit coupling and zero-point motion are left out. Charged cells have Kumagai and Oba's correction, and vertical levels that of Gake et al., both in our own code, with the film's dielectric constants from perturbation theory in r²SCAN, at Γ in one to three of its cells.", "known_error": "In our tests, mostly on vacancies, H and main-group guests in oxides and nitrides, a site's thermodynamic level in HSE06 moved by 0.05 eV in VASP at the same structures (root mean square), by 0.2 in a cell four times as large, and by 0.2 with 60% more starts, which moved a mean of six sites by 0.1. Most hardly moved, and a few by 1 eV or more. Those starts moved HSE06's vertical levels by 0.4 eV, and formation energies in both HSE06 and r²SCAN by 0.2, apart from two sites in Si₃N₄. Where we compared them, HSE06's gaps of such cells lay from about 1.5 eV under measured ones (SiO₂ and AlN) to about 1 over (Nb₂O₅), so whether a level near an edge is in a real film's gap isn't settled.", "check_against_measurements": "In HSE06, eleven vertical levels in amorphous oxides were 0.9 eV from measured absorption, photoemission and detrapping energies (root mean square), which misses our bar of 0.6, though an absorption also has the attraction that these leave out. The error in a change was 1.2 eV, against 2.1 for predicting none. HSE06's thermodynamic levels in two silicate glasses failed against redox potentials in melts: under 80% of pairs were in order, and changes were worse than predicting none. A melt compensates each charge and these cells don't, and the errors follow the defect's charge, by about 1 eV for each unit.", "definitions": "A level is the Fermi level at which two relaxed charges are equal in energy, whatever barrier lies between them. A vertical level keeps the atoms of its first charge, and has no attraction between electron and hole. Each method's edges are its own highest filled and lowest empty levels of the same cell with nothing added. They can be tail states, and they and the film's own traps can lie on the miscoordinated atoms that a fast quench leaves. U is the level at which a charge gains an electron less that at which it loses one. It is given only at sites where every carrier is on or beside the defect, and the spin on the Ca changes in both steps with no bond between anions made or broken, so its mean needn't be the difference of the mean levels. A carrier counts as spread if under about half of it lies in a sphere of 15 atoms' volume. So small a cell can't hold a shallow, hydrogen-like state. A state with no unpaired electron is spin-restricted. Each method has its own state of each charge, which is the lowest that it found, except that one with a spread carrier has to be 0.7 eV lower to count, and one with a carrier trapped elsewhere 0.5 eV. Charges that weren't tried can be lower, as the film itself can trap further carriers. A bond is any contact within 0.45 Å of the covalent radii's sum that no third atom bridges at over 80°. Formation energies have the Fermi level at the method's own valence edge, and exchange atoms with fcc Ca and double hcp La. They leave out what the glass itself gained, where undoing the defect shows a gain. If the Ca held all the change, its formal valence would be the charge plus 3. An atom's spin or share is that in its Voronoi cell.", "charges_tried": ["0", "−1"], "site": "1 of 6", "place_angstrom": [1.79, 4.49, 6.97], "bonds_of_the_La_that_was_there_in_r2scan": "O at 2.31, O at 2.37, O at 2.40, O at 2.46, O at 2.50, O at 2.56 Å", "the_host_cells_atoms_by_number_of_bonds_in_r2scan": {"La": {"5": 2, "6": 22, "7": 17, "8": 1}, "O": {"3": 2, "4": 44, "5": 15, "6": 2}}, "structure_before_relaxing_made_from_the_r2scan_host": {"lattice_angstrom": [[12.027, 0.23, 0.23], [0.225, 12.414, -0.317], [0.245, -0.328, 12.133]], "positions_angstrom": {"La1": [8.21, 11.82, 6.51], "La2": [6.06, 0.1, 10.28], "La3": [2.31, 11.12, 9.7], "La4": [4.23, 10.18, 3.52], "La5": [5.82, 3.58, 11.82], "La6": [10.24, 11.91, 10.28], "La7": [8.06, 4.83, 2.61], "La8": [2.68, 5.59, 10.48], "La9": [1.64, 2.22, 10.28], "La10": [10.46, 7.85, 5.32], "La11": [8.44, 8.94, 8.68], "La12": [3.69, 0.41, 1.14], "La13": [8.68, 6.9, 11.78], "La14": [6.08, 7.59, 5.55], "La15": [1.89, 1.33, 4.78], "La16": [4.69, 2.47, 7.89], "La17": [1.86, 6.72, 3.96], "La18": [10.92, 2.04, 8.06], "La19": [7.89, 3.05, 5.91], "La20": [10.48, 9.98, 0.78], "La21": [12.02, 8.44, 9.94], "La22": [5.65, 0.74, 4.33], "La23": [10.21, 0.74, 4.25], "La24": [6.44, 10.21, 0.36], "La25": [6.69, 5.4, 8.74], "La26": [4.8, 11.11, 6.89], "La27": [12.77, 10.44, 3.64], "La28": [10.15, 3.08, 11.61], "La29": [5.02, 7.0, 1.94], "La30": [11.16, 4.2, 4.68], "La31": [8.05, 9.98, 3.64], "La32": [2.45, 8.18, 7.1], "La33": [12.13, 0.87, 1.32], "La34": [2.09, 3.74, 1.67], "La35": [11.43, 6.48, 1.63], "La36": [10.75, 5.68, 8.29], "La37": [7.64, 1.15, 1.41], "La38": [4.96, 8.41, 9.93], "La39": [-0.36, 10.62, 6.63], "La40": [4.68, 4.27, 4.52], "La41": [2.13, 8.89, 0.52], "O42": [6.67, 15.31, 3.55], "O43": [10.18, 0.83, 12.66], "O44": [6.18, 3.08, 9.66], "O45": [8.02, 11.68, 11.45], "O46": [12.71, 5.19, 3.24], "O47": [3.74, 9.72, 8.36], "O48": [10.08, 10.51, 5.04], "O49": [8.19, 8.41, 5.53], "O50": [3.61, -0.27, 5.23], "O51": [4.93, 5.98, 10.16], "O52": [11.24, 11.61, 2.31], "O53": [4.13, 9.05, 5.65], "O54": [0.99, 9.72, 8.24], "O55": [7.79, 3.27, 0.75], "O56": [0.81, 8.76, 5.38], "O57": [8.37, 9.17, 1.33], "O58": [9.26, 3.05, 3.93], "O59": [9.66, 4.15, 6.99], "O60": [2.84, 3.67, 8.86], "O61": [6.36, 1.2, 6.61], "O62": [0.34, 0.31, 9.21], "O63": [3.15, 6.08, 5.79], "O64": [12.26, -0.14, 5.5], "O65": [0.18, 1.83, 3.12], "O66": [6.65, 5.93, 0.74], "O67": [6.82, 10.91, 8.23], "O68": [5.76, 1.3, 12.34], "O69": [12.46, 2.97, 6.36], "O70": [11.65, 3.73, 9.54], "O71": [9.92, 6.11, 3.69], "O72": [10.47, 8.05, 7.76], "O73": [12.19, 3.25, 0.33], "O74": [6.25, 5.93, 3.83], "O75": [5.4, -0.7, 2.39], "O76": [9.75, 11.13, 8.1], "O77": [3.37, 2.08, 2.91], "O78": [2.57, 8.07, 10.4], "O79": [2.37, 11.26, 1.96], "O80": [3.37, 2.91, 5.96], "O81": [1.17, 6.3, 8.57], "O82": [11.95, 6.03, 6.03], "O83": [6.0, 8.74, 3.21], "O84": [3.52, 5.35, 2.78], "O85": [7.18, 8.46, 10.69], "O86": [1.92, 6.2, 12.65], "O87": [3.96, 0.41, 8.9], "O88": [8.23, 12.45, 3.33], "O89": [9.57, 5.42, 0.74], "O90": [2.79, 8.46, 2.81], "O91": [9.47, 1.61, 9.86], "O92": [2.41, 12.83, 11.41], "O93": [6.44, 10.93, 5.06], "O94": [6.06, 4.38, 6.74], "O95": [6.32, 7.57, 7.95], "O96": [8.83, 6.16, 9.56], "O97": [11.71, 8.67, 2.54], "O98": [3.4, 3.55, 11.76], "O99": [4.47, 8.76, 0.38], "O100": [9.95, 9.49, 10.46], "O101": [0.57, 10.22, 11.31], "O102": [11.13, 7.52, 11.95], "O103": [4.73, -1.43, 11.38], "O104": [9.4, 1.2, 6.42], "Ca105": [1.79, 4.49, 6.97]}}, "gap_in_hse06_ev": 4.92, "gap_in_r2scan_ev": 3.86, "levels": [{"charges": "0/−1", "above_valence_edge_in_hse06_ev": 0.76, "below_conduction_edge_in_hse06_ev": 4.16, "above_valence_edge_in_r2scan_ev": 0.17, "notes_on_hse06": ["Here the spin changes on the atoms beside the Ca, and hardly on the Ca itself."]}], "vertical_levels": [{"from_charge": "0", "to_charge": "−1", "above_valence_edge_in_hse06_ev": 2.22, "below_conduction_edge_in_hse06_ev": 2.7}], "states_in_hse06": [{"charge": "0", "unpaired_electrons": 1, "carriers": "on or beside the defect", "lowest_of_the_charges_tried_at_fermi_levels": "below 0.76 eV", "formation_energy_in_r2scan_ev": 3.28, "bonds_of_the_added_Ca": "O at 2.25, O at 2.31, O at 2.40, O at 2.41, O at 2.44, O at 2.45 Å", "atoms_with_most_spin": [{"atom": "O82", "spin": 0.55, "from_the_added_atom_angstrom": 2.4, "bonds": "Ca at 2.44, La at 2.52, La at 2.61, La at 2.63, La at 2.89 Å"}, {"atom": "O81", "spin": 0.41, "from_the_added_atom_angstrom": 2.5, "bonds": "Ca at 2.45, La at 2.56, La at 2.59, La at 2.61, La at 2.83 Å"}], "other_minima": [{"uncorrected_energy_over_this_in_hse06_ev": 0.19, "unpaired_electrons": 1}, {"uncorrected_energy_over_this_in_hse06_ev": 0.39, "unpaired_electrons": 1, "carriers": "some trapped elsewhere in the film"}], "unpaired_electrons_tried_in_either_method": [1], "starts": {"HSE06": 3, "r²SCAN": 9}, "largest_force_ev_per_angstrom": 0.028, "relaxed_positions_of_atoms_that_moved_over_0.15_angstrom": {"La6": [10.22, 12.05, 10.18], "La8": [2.73, 5.46, 10.42], "La10": [10.41, 7.97, 5.56], "La11": [8.41, 9.1, 8.74], "La14": [6.14, 7.72, 5.62], "La33": [12.08, 1.07, 1.36], "La36": [10.71, 5.55, 8.46], "La39": [-0.27, 10.75, 6.62], "La40": [4.7, 4.4, 4.68], "La41": [2.14, 8.74, 0.48], "O49": [8.18, 8.66, 5.67], "O58": [9.29, 3.17, 4.04], "O65": [0.06, 1.92, 3.18], "O71": [10.08, 6.35, 3.92], "O72": [10.26, 7.86, 7.99], "O74": [6.32, 6.02, 3.97], "O77": [3.15, 2.05, 2.75], "O78": [2.62, 7.84, 10.28], "O81": [1.05, 6.3, 8.3], "O82": [12.09, 6.09, 6.3], "O86": [1.86, 6.06, 12.58], "O89": [9.57, 5.41, 0.97], "O96": [8.84, 5.47, 9.98], "O97": [11.95, 8.81, 2.17], "O100": [10.07, 9.66, 10.43], "O101": [0.78, 9.93, 11.28], "O102": [10.98, 7.45, 11.87]}}, {"charge": "−1", "unpaired_electrons": 0, "lowest_of_the_charges_tried_at_fermi_levels": "above 0.76 eV", "formation_energy_in_r2scan_ev": 3.45, "correction_included_in_hse06_ev": 0.18, "bonds_of_the_added_Ca": "O at 2.26, O at 2.32, O at 2.36, O at 2.46, O at 2.54, O at 2.62 Å", "unpaired_electrons_tried_in_either_method": [0], "starts": {"HSE06": 2, "r²SCAN": 7}, "largest_force_ev_per_angstrom": 0.015, "relaxed_positions_of_atoms_that_moved_over_0.15_angstrom": {"La40": [4.69, 4.37, 4.64], "O77": [3.15, 2.03, 2.77], "O101": [0.66, 10.07, 11.31]}}]}